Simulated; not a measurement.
{"formula": "BaRhPdIn2", "space_group": "P4/nmm", "property": "Bader charges", "method": {"name": "r²SCAN, with Bader's analysis of the density", "program": "our DFT code", "known_error": "In our tests on over 100 crystals, our DFT code's and VASP's mean charges of an element differed by 0.01 e in the median, and by about 0.3 e at most, in perchlorates, where our DFT code's match a calculation with all the electrons."}, "notes": ["A Bader charge is not an oxidation state: in a salt it's usually smaller, and in an alloy it also counts how the atoms share the space.", "Our own script averages the atoms' charges, and gives any maximum of the density on a bond between two like atoms of a non-metal or metalloid to those atoms.", "Electrons between the atoms, as in an electride, count as an atom's unless the density has a maximum there."], "structure": {"origin_choice": 2, "cell": {"a": 4.802, "c": 10.491}, "sites": [["Ba", "2c", 0.25, 0.25, 0.2391], ["Rh", "2c", 0.25, 0.25, 0.6199], ["Pd", "2a", 0.75, 0.25, 0], ["In", "2b", 0.75, 0.25, 0.5], ["In", "2c", 0.25, 0.25, 0.8763]], "relaxed_in": "r²SCAN", "starting_structure": "a calculated one from the Open Quantum Materials Database"}, "values": {"mean_charges_e": {"Ba": 1.28, "Rh": -1.06, "Pd": -0.77, "In": 0.28}, "mean_basin_volumes_Å3": {"Ba": 26.3, "Rh": 26.5, "Pd": 23.8, "In": 22.2}}, "ground_state": {"method": "r²SCAN", "program": "our DFT code", "energy_above_hull_meV_per_atom": 33, "magnetic_order": "none"}, "run_times": {"this_property": ["Our DFT code, r²SCAN single point with Bader charges (10 atoms, 384 k-points): 22 s on 4 vCPUs (AMD EPYC)."]}}